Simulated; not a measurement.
{"formula": "BaSrCa4", "space_group": "F-43m", "property": "magnetic moments under pressure", "method": {"name": "r²SCAN, from cells of slightly less and more volume with the shape and atoms relaxed, at 0 K", "program": "dft", "known_error": "In our tests of r²SCAN on three strongly magnetic metals, the net moment's fall with pressure was within 12% of the measured one in two of them, but three times too small in YFe₂, and in 29 crystals whose d ln m/d ln V was 1 or more, another meta-GGA found no magnetic order in half, and typically differed by a factor of two in the rest."}, "caution": "The crystal's structure or ground state is in some doubt; see the notes after the results.", "structure": {"cell": {"a": 10.719}, "sites": [["Ba", "4a", 0, 0, 0], ["Sr", "4c", 0.25, 0.25, 0.25], ["Ca", "16e", 0.6247, 0.6247, 0.6247]], "relaxed_in": "r²SCAN", "starting_structure": "a calculated one from the Alexandria database"}, "values": {"log_moment_slope_with_log_volume": -0.02, "hydrostatic_bulk_modulus_GPa": 14.8}, "ground_state": {"method": "r²SCAN", "program": "dft", "energy_above_hull_meV_per_atom": 0, "magnetic_order": "ferrimagnetic"}, "notes_on_the_results": {"notes": ["With 2% less and more volume (steps of 0.02 in ln V), and the shape and atoms relaxed, in the same magnetic order, the pressure changes by +0.31 and −0.29 GPa, which is a bulk modulus of 14.8 GPa.", "The integral of the spin density's size, which is 0.53 μB per atom, changes by +0.03% when squeezed and by −0.04% when stretched, so d ln m/d ln V is −0.02. The net moment changes by −0.010 and +0.010 μB per formula unit.", "The remaining notes are on the crystal's structure and ground state.", "DFT often gives a metal weak moments that the real one lacks, so this one's may not be real."]}, "run_times": {"this_property": ["r²SCAN relaxation in a fixed cell, 3 runs (6 atoms, 7×7×7 k-mesh, spin-polarised, 1 step): 12 to 13 s each on 16 vCPUs (AMD EPYC), summing to 37 s."]}}